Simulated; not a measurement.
{"formula": "TaPd12Au3", "space_group": "P4/mmm", "property": "magnetic ground state among collinear orders", "method": {"name": "r²SCAN", "program": "dft", "known_error": "On metals with no moment on V to Ni or in an f shell in our tests, it told rightly whether a magnet has a net moment or is an antiferromagnet in 4 of 7, gave moments to 7 of 18 that have no magnetic order, and made weak magnets' moments several times too large. Its competing phases and elements may have used any of our builds. Put on one zero, their energies agreed within 0.13 meV per atom in nine of ten, but about one magnetic run in fifty ended in another state."}, "notes": ["The moments are spins alone, and a site's is that within a sphere whose radius is about 0.4 of its atom's shortest bond.", "A label such as Pd2 counts that element's sites, in the structure's order.", "The values with spin–orbit coupling rest on a further run, with no atom moved and the spins started along c. All the others leave it out."], "caution": "Some of these results are doubtful; see the notes after them.", "values": {"magnetic_order": "ferromagnetic", "kind_of_order_is_decided_in_this_method": false, "net_moment_μB_per_formula_unit": 1.08, "magnetisation_T": 0.051, "site_moments_μB": {"Pd2": 0.26, "Pd3": 0.07, "Pd5": 0.16}, "spin_polarisation_at_fermi_level_percent": -20, "with_spin_orbit": {"sizes_of_spin_moments_μB": {"Pd": {"from": 0.0, "to": 0.21}}, "net_spin_moment_μB_per_formula_unit": 0.76}, "without_it_on_the_same_k_points": {"sizes_of_spin_moments_μB": {"Pd": {"from": 0.0, "to": 0.25}}, "net_spin_moment_μB_per_formula_unit": 0.92}, "list_of_orders": [{"order": "parallel spins (0.2 μB on only 1/5 of the Pd)", "energy_meV_per_magnetic_atom": 0}, {"order": "spins opposed in all of the Pd5–Pd5 pairs at 11.88 Å (0.2 μB on only 1/5 of the Pd)", "energy_meV_per_magnetic_atom": 0.1}, {"order": "no moments", "energy_meV_per_magnetic_atom": 1.0}]}, "structure": {"cell": {"a": 3.953, "c": 15.842}, "sites": [["Ta", "1a", 0, 0, 0], ["Pd", "1c", 0.5, 0.5, 0], ["Pd", "1d", 0.5, 0.5, 0.5], ["Pd", "2h", 0.5, 0.5, 0.2473], ["Pd", "4i", 0, 0.5, 0.1185], ["Pd", "4i", 0, 0.5, 0.3749], ["Au", "1b", 0, 0, 0.5], ["Au", "2g", 0, 0, 0.249]], "relaxed_in": "r²SCAN", "starting_structure": "a calculated one from the Alexandria database"}, "ground_state": {"method": "r²SCAN", "program": "dft", "energy_above_hull_meV_per_atom": 22}, "notes_on_the_results": {"notes": ["By their coarse meshes of k-points, the list's energies can be several meV off.", "The polarisation is averaged over about 0.1 eV, and is negative since it favours the minority spin.", "The magnetic order is undecided, since the lowest states are too close to rank with confidence. One of them has opposed spins and no net moment, and the values are for another. DFT often gives a metal weak moments that the real one lacks, so this one's may not be real.", "This is the lowest state found from seven collinear starts. The list's distances and energies, per magnetic atom, are from rougher runs with fewer k-points, on the structure relaxed from parallel spins. With the full k-points, and relaxed only where that promised a gain, the best other state lies 0.1 meV per magnetic atom higher. The atoms that count as magnetic here are 5/12 of the Pd."]}}